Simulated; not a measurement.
{"series": "Exchange of hydroxide, oxide or water for C₆H₆O, to give M(VI) with 1 × phenolate, at a net charge of 0", "what_changes": "the element M", "about": "These values are gathered from the members' own records, and the series may have further members that aren't given here. A pair of members is compared in the methods that have both. The methods disagree on it if two put it in opposite orders, each by more than any stated margin, and it's otherwise too close to tell if one is within that margin. Signs are counted likewise. A percentage is null where the mean size is within the margin. Agreement between methods doesn't show that they're right.", "quantities": [{"quantity": "log₁₀ K of exchange, with 12 outer waters", "methods_and_checks": ["Single points in def2-TZVPD and SMD water, with any CCSD(T) in a local approximation (DLPNO) and near its basis limit, on B3LYP-D4's structures and vibrations of the lowest forms that a learned potential proposed, at 25 °C. Any CCSD(T) has ωB97M-V's outer waters. All methods share their arrangements, which scatter by about 6 kJ/mol a solute, so small differences between members may be chance. We found too few measured constants of this sort to check it. As a rough guide, this is the check of our binding constants. Against 553 binding constants that were measured, or follow from measured constants, ωB97M-V's values with 12 outer waters were 2.5 powers of ten off on average (50% of their mean size), with a mean error of +1.8.", "The local approximation can err more for a metal's oxo ions than for other species. On seven such reactions it was within 0.04 eV of canonical CCSD(T) for four, and off by 1.0, 2.2 and 2.3 powers of ten for the rest, the last being for HMnO₄'s pKa with no outer waters, which it puts at −2.0 against the canonical −4.3 (about 50% off)."], "members": [{"member": "Mo", "note": "[MoO₂(OH)₂(H₂O)] + C₆H₆O ⇌ [MoO₂(C₆H₅O)(OH)(H₂O)₂].", "ωB97M-V": 2.4, "PBE0-D3(BJ)": 0.7, "r²SCAN-D4": 2.3, "CCSD(T)": 4.0}, {"member": "W", "note": "[WO₂(OH)₂(H₂O)₂] + C₆H₆O ⇌ [WO₂(C₆H₅O)(OH)(H₂O)₂] + H₂O.", "ωB97M-V": 1.5, "PBE0-D3(BJ)": 1.2, "r²SCAN-D4": 0.6, "CCSD(T)": 2.0}], "agreement": {"margin": 0.5, "all methods": {"on_each_member's_sign": {"agree": 2, "disagree": 0}, "on_each_pair's_order": {"agree": 0, "disagree": 0, "too_close_to_tell": 1}}, "PBE0-D3(BJ) against ωB97M-V": {"on_each_member's_sign": {"agree": 2, "disagree": 0}, "on_each_pair's_order": {"agree": 0, "disagree": 0, "too_close_to_tell": 1}, "mean_difference": -1.0, "mean_absolute_difference_as_percent_of_the_mean_size": 51.3, "mean_absolute_difference_in_changes_between_members_as_percent_of_their_mean_size": 155.6}, "r²SCAN-D4 against ωB97M-V": {"on_each_member's_sign": {"agree": 2, "disagree": 0}, "on_each_pair's_order": {"agree": 1, "disagree": 0}, "mean_difference": -0.5, "mean_absolute_difference_as_percent_of_the_mean_size": 25.6, "mean_absolute_difference_in_changes_between_members_as_percent_of_their_mean_size": 88.9}, "CCSD(T) against ωB97M-V": {"on_each_member's_sign": {"agree": 2, "disagree": 0}, "on_each_pair's_order": {"agree": 1, "disagree": 0}, "mean_difference": 1.05, "mean_absolute_difference_as_percent_of_the_mean_size": 53.8, "mean_absolute_difference_in_changes_between_members_as_percent_of_their_mean_size": 122.2}}}, {"quantity": "log₁₀ K of exchange, with no outer waters", "methods_and_checks": ["Single points in def2-TZVPD and SMD water, with any CCSD(T) in a local approximation (DLPNO) and near its basis limit, on B3LYP-D4's structures and vibrations of the lowest forms that a learned potential proposed, at 25 °C. Each species' form was chosen by ωB97M-V, allowing for outer waters, and so needn't be its lowest without them, or in another method. We found too few measured constants of this sort to check it. As a rough guide, this is the check of our binding constants. Against 553 binding constants that were measured, or follow from measured constants, ωB97M-V's values with no outer waters were 9.3 powers of ten off on average (185% of their mean size), with a mean error of +9.3.", "The local approximation can err more for a metal's oxo ions than for other species. On seven such reactions it was within 0.04 eV of canonical CCSD(T) for four, and off by 1.0, 2.2 and 2.3 powers of ten for the rest, the last being for HMnO₄'s pKa with no outer waters, which it puts at −2.0 against the canonical −4.3 (about 50% off)."], "members": [{"member": "Mo", "note": "[MoO₂(OH)₂(H₂O)] + C₆H₆O ⇌ [MoO₂(C₆H₅O)(OH)(H₂O)₂].", "ωB97M-V": -3.1, "PBE0-D3(BJ)": -3.1, "r²SCAN-D4": -2.0, "LC-ωPBE-D3(BJ)": -3.0, "CCSD(T)": -1.6}, {"member": "W", "note": "[WO₂(OH)₂(H₂O)₂] + C₆H₆O ⇌ [WO₂(C₆H₅O)(OH)(H₂O)₂] + H₂O.", "ωB97M-V": -2.1, "PBE0-D3(BJ)": -1.5, "r²SCAN-D4": -1.9, "LC-ωPBE-D3(BJ)": -1.5, "CCSD(T)": -1.5}], "agreement": {"margin": 0.5, "all methods": {"on_each_member's_sign": {"agree": 2, "disagree": 0}, "on_each_pair's_order": {"agree": 0, "disagree": 0, "too_close_to_tell": 1}}, "PBE0-D3(BJ) against ωB97M-V": {"on_each_member's_sign": {"agree": 2, "disagree": 0}, "on_each_pair's_order": {"agree": 1, "disagree": 0}, "mean_difference": 0.3, "mean_absolute_difference_as_percent_of_the_mean_size": 11.5, "mean_absolute_difference_in_changes_between_members_as_percent_of_their_mean_size": 60.0}, "r²SCAN-D4 against ωB97M-V": {"on_each_member's_sign": {"agree": 2, "disagree": 0}, "on_each_pair's_order": {"agree": 0, "disagree": 0, "too_close_to_tell": 1}, "mean_difference": 0.65, "mean_absolute_difference_as_percent_of_the_mean_size": 25.0, "mean_absolute_difference_in_changes_between_members_as_percent_of_their_mean_size": 90.0}, "LC-ωPBE-D3(BJ) against ωB97M-V": {"on_each_member's_sign": {"agree": 2, "disagree": 0}, "on_each_pair's_order": {"agree": 1, "disagree": 0}, "mean_difference": 0.35, "mean_absolute_difference_as_percent_of_the_mean_size": 13.5, "mean_absolute_difference_in_changes_between_members_as_percent_of_their_mean_size": 50.0}, "CCSD(T) against ωB97M-V": {"on_each_member's_sign": {"agree": 2, "disagree": 0}, "on_each_pair's_order": {"agree": 0, "disagree": 0, "too_close_to_tell": 1}, "mean_difference": 1.05, "mean_absolute_difference_as_percent_of_the_mean_size": 40.4, "mean_absolute_difference_in_changes_between_members_as_percent_of_their_mean_size": 90.0}}}, {"quantity": "the product's shortest bond from the centre to that ligand, in Å", "methods_and_checks": ["B3LYP-D4 in C-PCM water, with no outer waters. Each species' form was chosen by ωB97M-V, allowing for outer waters, and so needn't be its lowest without them, or in another method."], "members": [{"member": "Mo", "note": "In [MoO₂(C₆H₅O)(OH)(H₂O)₂].", "B3LYP-D4": 1.933}, {"member": "W", "note": "In [WO₂(C₆H₅O)(OH)(H₂O)₂].", "B3LYP-D4": 1.941}]}]}